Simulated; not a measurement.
{"formula": "CoNi2Ir", "space_group": "Pmm2", "property": "relaxed structure and formation energy", "method": {"name": "r²SCAN", "program": "dft", "known_error": "On magnetic metals in our tests, it missed measured formation enthalpies by 0.08 eV per atom and volumes by 2% on average. Its competing phases and elements may have used any of our builds. Put on one zero, their energies agreed within 0.13 meV per atom in nine of ten, but about one magnetic run in fifty ended in another state."}, "notes": ["A learned potential took the relaxation's first steps, and DFT finished it. No distortion of lower symmetry was looked for, except any that an order of spins or orbitals brings, so the crystal may be unstable against one.", "The values with spin–orbit coupling rest on a further run, with no atom moved and the spins started along c. All the others leave it out.", "The hull is built from a list of measured and predicted phases of these elements, in the same method. Most of those were relaxed by a learned potential and then loosely by DFT, which in a few left the potential's cell as it was.", "In our tests the cohesive energies of 22 transition metals missed by 0.4 eV per atom on average, and a compound carries its elements' errors in proportion.", "The states at the Fermi level are averaged over about 0.1 eV.", "A label such as Ni1 counts that element's sites, in the structure's order.", "The formation energy is relative to ferromagnetic fcc Co (lower in r²SCAN than its usual form), ferromagnetic fcc Ni and fcc Ir.", "Our list of phases has no other structure of this formula, so none was compared.", "r²SCAN puts the magnetic metals Cr, Fe and Co too low in energy beside many of their compounds, so one that has been made can seem unstable, most of all where that element is among its competing phases. In our tests, the formation energies of CoSb, Co₂P, Zr₂Co, HfCo₂, FeGe, FeSi and Cr₃Si lay about 0.1 to 0.2 eV per atom above measured ones, but those of Pt's alloys with Cr or Fe (CrPt₃, FePt, FePt₃ and Fe₃Pt) lay about as far below.", "The magnetic orders were compared without spin–orbit coupling, which is strong on Ir, and can change which is lowest.", "r²SCAN can give a metal moments that are too large, or that the real one lacks, and can choose the wrong order."], "structure": {"cell": {"a": 2.586, "b": 4.123, "c": 4.417}, "sites": [["Co", "1a", 0, 0, 0], ["Ni", "1c", 0.5, 0, 0.486], ["Ni", "1d", 0.5, 0.5, 0.1698], ["Ir", "1b", 0, 0.5, 0.6684]], "relaxed_in": "r²SCAN", "before_relaxation": {"source": "a calculated one from the Alexandria database", "space_group": "Pmm2", "cell": {"a": 2.614, "b": 4.154, "c": 4.438}, "sites": [["Co", "1a", 0, 0, 0], ["Ni", "1c", 0.5, 0, 0.4893], ["Ni", "1d", 0.5, 0.5, 0.164], ["Ir", "1b", 0, 0.5, 0.6625]]}}, "values": {"formation_energy_eV_per_atom": 0.017, "energy_above_hull_meV_per_atom": 40, "cohesive_energy_eV_per_atom": 5.27, "band_gap_eV": 0.0, "states_at_fermi_level_per_eV_per_atom": 1.06, "unenhanced_sommerfeld_coefficient_mJ_per_K2_per_mol_of_atoms": 2.5, "density_g_per_cm3": 13.0, "volume_Å3_per_atom": 11.77, "magnetic_order": "ferromagnetic", "kind_of_order_is_decided_in_this_method": true, "net_moment_μB_per_formula_unit": 4.32, "formation_energy_with_spin_orbit_eV_per_atom": 0.01, "band_gap_with_spin_orbit_eV": 0.0, "states_at_fermi_level_with_spin_orbit_per_eV_per_atom": 1.05, "dimensions_of_bonding": 3, "is_polar": true, "nearest_neighbours_Å": {"Ni–Ni": 2.49, "Co–Ni": 2.51, "Co–Ir": 2.53}, "neighbours": {"Co": "8 Ni (2 at 2.51, 4 at 2.55 and 2 at 2.61 Å), 2 Ir at 2.53 Å and 2 Co at 2.59 Å [anticuboctahedron]", "Ni1": "4 Ni (2 at 2.49 and 2 at 2.59 Å), 4 Co (2 at 2.51 and 2 at 2.61 Å) and 4 Ir at 2.56 Å [anticuboctahedron]", "Ni2": "4 Ni (2 at 2.49 and 2 at 2.59 Å), 4 Co at 2.55 Å and 4 Ir (2 at 2.55 and 2 at 2.56 Å) [anticuboctahedron]", "Ir": "2 Co at 2.53 Å, 8 Ni (2 at 2.55 and 6 at 2.56 Å) and 2 Ir at 2.59 Å [anticuboctahedron]"}, "lowest_mixture_of_other_formulas": [{"formula": "CoNi", "space_group": "Pmma", "share_of_atoms": 0.5, "formation_energy_eV_per_atom": -0.024, "structure_is_from": "our own calculations"}, {"formula": "NiIr", "space_group": "I4_1/amd", "share_of_atoms": 0.5, "formation_energy_eV_per_atom": -0.021, "structure_is_from": "Alexandria"}], "energy_above_that_mixture_meV_per_atom": 40}, "run_times": {"relaxation_and_ground_state": ["The learned potential PET-OMat, first guess at the structure, which DFT may not use (4 atoms): 9 s on 4 vCPUs (Intel Xeon).", "r²SCAN single point, 15 runs: from 10 s (4 atoms, 180 k-points, spin-polarised) to 30 s (8 atoms, 462 k-points, spin-polarised, light settings) on 4 vCPUs (Intel Xeon), summing to 5.1 min.", "r²SCAN single point, 10 runs (8 atoms, spin-polarised): from 9 s (504 k-points, light settings) to 34 s (8×8×8 k-mesh, light settings) on 16 vCPUs, summing to 3.2 min.", "r²SCAN relaxation, 8 runs (spin-polarised): from 9 s (4 atoms, 770 k-points, 5 steps) to 32 s (4 atoms, 4,356 k-points, 5 steps) on 16 vCPUs (Intel Xeon), summing to 2.7 min.", "r²SCAN single point (8 atoms, 480 k-points, spin-polarised, light settings): 3.0 min on 16 vCPUs (Intel Xeon).", "r²SCAN single point with band energies (4 atoms, 4,356 k-points, bands at 714 k-points, spin-polarised): 54 s on 16 vCPUs (Intel Xeon).", "r²SCAN single point with density of states (4 atoms, 3,388 k-points, spin-polarised): 28 s on 16 vCPUs (Intel Xeon).", "r²SCAN+SOC single point with density of states (4 atoms, 3,388 k-points): 64 s on 16 vCPUs (Intel Xeon).", "Together these used 3.4 vCPU-hours."]}}